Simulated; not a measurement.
{"formula": "PtS2Cl2", "space_group": "C2/m", "property": "band gap under pressure", "method": {"name": "r²SCAN+rVV10, from cells of slightly less and more volume with the shape and atoms relaxed, at 0 K", "program": "dft", "known_error": "In our tests of r²SCAN on nine mostly stiff crystals without moments, the gap's dE/d ln V was on average 1.0 eV from the measured one and its dE/dP 7 meV per GPa, though a soft crystal's error per GPa can be many times that."}, "notes": ["Its molecules, chains or layers are only weakly bound to one another, so the modulus, and any slope per GPa, is rough.", "The slopes leave out spin–orbit coupling, which can change them."], "caution": "Some of these results are doubtful; see the notes after them.", "values": {"gap_slope_with_pressure_meV_per_GPa": 52.9, "gap_slope_with_log_volume_eV": -1.55, "least_direct_gap_slope_with_log_volume_eV": -0.64, "hydrostatic_bulk_modulus_GPa": 29.4}, "structure": {"cell": {"a": 13.406, "b": 3.593, "c": 4.347, "beta": 98.49}, "sites": [["Pt", "2a", 0, 0, 0], ["S", "4i", 0.4458, 0, 0.3007], ["Cl", "4i", 0.166, 0, 0.2509]], "relaxed_in": "r²SCAN+rVV10", "starting_structure": "a guess, made by putting other elements into another crystal's structure, and relaxing or resizing it with learned potentials"}, "ground_state": {"method": "r²SCAN+rVV10", "program": "dft", "energy_above_hull_meV_per_atom": 0, "band_gap_eV": 0.93, "band_gap_with_spin_orbit_eV": 0.97, "magnetic_order": "none"}, "notes_on_the_results": {"notes": ["With 2% less and more volume (steps of 0.02 in ln V), and the shape and atoms relaxed, the pressure changes by +0.66 and −0.51 GPa, which is a bulk modulus of 29.4 GPa. Each 1% of volume changes a by 0.82%, b by 0.11% and c by 0.11%, and the angles too.", "The r²SCAN+rVV10 gap changes by +32 meV when squeezed and by −30 meV when stretched, so dE/d ln V is −1.55 eV and dE/dP is 52.9 meV per GPa.", "The least direct gap changes by +12 meV when squeezed and by −13 meV when stretched, so its dE/d ln V is −0.64 eV and its dE/dP is 21.7 meV per GPa.", "A slope of under 1 eV in the volume is within the method's error, so even its sign is unsure.", "The remaining notes are on the crystal's structure and ground state.", "In our tests on compounds of Rh, Ir, Pd, Pt or Au with oxygen or a halogen, so narrow a gap in r²SCAN+rVV10 was typically 45 to 65% narrower than HSE06's, which may itself be too wide."]}, "run_times": {"this_property": ["r²SCAN+rVV10 relaxation in a fixed cell, 9 runs (5 atoms, 405 k-points): from 5 s (4 steps) to 27 s (3 steps) on 16 vCPUs, summing to 1.9 min.", "r²SCAN+rVV10 single point with band energies, 3 runs (5 atoms, 240 k-points, bands at 80 k-points): 9 to 15 s each on 4 vCPUs (Intel Xeon), summing to 39 s.", "Together these used 34 vCPU-minutes."]}}